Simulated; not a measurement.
{"formula": "FeRhAl2", "space_group": "P4/mmm", "property": "magnetic ground state among collinear orders", "method": {"name": "r²SCAN", "program": "dft", "known_error": "On metals of V to Ni other than oxides and halides in our tests, it told rightly whether a magnet has a net moment or is an antiferromagnet in 82 of 96, made strong magnets' net moments 14% too large on average, and gave moments to 13 of 22 that have no magnetic order. Its competing phases and elements may have used any of our builds. Put on one zero, their energies agreed within 0.13 meV per atom in nine of ten, but about one magnetic run in fifty ended in another state."}, "notes": ["The moments are spins alone, and a site's is that within a sphere whose radius is about 0.4 of its atom's shortest bond.", "r²SCAN puts the magnetic metals Cr, Fe and Co too low in energy beside many of their compounds, so one that has been made can seem unstable, most of all where that element is among its competing phases.", "Plain r²SCAN's moments in the antiferromagnetic metals that we tested were about right where the measured ones are large, but 1 to 2 μB too high where those are about 2 μB or less. Plain r²SCAN also gives moments, small or large, to many metals that have no magnetic order."], "caution": "Some of these results are doubtful; see the notes after them.", "structure": {"cell": {"a": 2.884, "c": 6.221}, "sites": [["Fe", "1a", 0, 0, 0], ["Rh", "1b", 0, 0, 0.5], ["Al", "2h", 0.5, 0.5, 0.2508]], "relaxed_in": "r²SCAN", "starting_structure": "a calculated one from the Alexandria database"}, "values": {"magnetic_order": "antiferromagnetic", "kind_of_order_is_decided_in_this_method": true, "net_moment_μB_per_formula_unit": 0.0, "site_moments_μB": {"Fe": [2.14, -2.14], "Rh": [0.14, -0.14]}, "list_of_orders": [{"order": "the ground state's order (spins opposed in all of the Fe–Fe pairs at 2.91 Å and none at 6.07 Å)", "energy_meV_per_magnetic_atom": -49}, {"order": "spins opposed in half of the Fe–Fe pairs at 2.91 Å and none at 6.07 Å", "energy_meV_per_magnetic_atom": -47}, {"order": "spins opposed in half of the Fe–Fe pairs at 2.91 Å and all at 6.07 Å", "energy_meV_per_magnetic_atom": -32}, {"order": "spins opposed in none of the Fe–Fe pairs at 2.91 Å and all at 6.07 Å", "energy_meV_per_magnetic_atom": -4.4}, {"order": "parallel spins", "energy_meV_per_magnetic_atom": 0}]}, "ground_state": {"method": "r²SCAN", "program": "dft", "energy_above_hull_meV_per_atom": 35}, "notes_on_the_results": {"notes": ["By their coarse meshes of k-points, the list's energies can be several meV off.", "Spins are opposed in all of the Fe–Fe pairs at 2.88 Å and in none at 4.08 Å. The spins form alternating (110) layers, 2.0 Å apart.", "This is the lowest state found from 21 collinear starts. The list's distances and energies, per Fe, are from rougher runs with fewer k-points, on one structure close to the final one. With the two compared states relaxed and with the full k-points, this state lies 25 meV per Fe below the state whose large Fe spins are parallel. The list leaves out further states, from +19.2 up."]}}